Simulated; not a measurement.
{"formula": "TlErS2", "space_group": "R-3m", "property": "lattice thermal conductivity", "of": {"temperature_K": 600}, "method": {"name": "the phonons' Boltzmann equation with three-phonon, four-phonon and isotope scattering, and wave-like tunnelling between branches, on forces from r²SCAN+rVV10", "program": "Our DFT code, phono3py 4.13 and FourPhonon 1.3, with our own scripts for the force constants", "known_error": "In our tests near 300 K, some in PBEsol, crystals that were too anharmonic for this method or had imaginary modes came out at 0.3 to 4 times the measured value."}, "notes": ["Wavevectors q are in the reciprocal axes of the conventional cell.", "The vibrations are calculated without spin–orbit coupling, which can shift them with such heavy atoms.", "Our tests of these vibrations against measurement had no crystal with a partly filled 4f shell in the core.", "The remaining notes are on the crystal's structure and ground state.", "Er is calculated as trivalent, with its 4f electrons held in the core, so their moment and levels are left out. Its PAW file is pslibrary's, regenerated with an added f projector that was set by agreement with VASP.", "The gap in r²SCAN+rVV10 is typically 20 to 30% too narrow, by our tests.", "With spin–orbit coupling a gap in r²SCAN+rVV10 is usually too narrow, so it needn't be nearer the real one than the gap without.", "The ground state's values with spin–orbit coupling are our DFT code's without it, plus the changes that VASP finds in r²SCAN, since our DFT code can't add it with our PAW files that hold 4f electrons in the core."], "caution": "Some of these results are doubtful; see the notes after them.", "structure": {"cell": {"a": 3.945, "c": 22.391}, "sites": [["Tl", "3a", 0, 0, 0], ["Er", "3b", 0, 0, 0.5], ["S", "6c", 0, 0, 0.2326]], "relaxed_in": "r²SCAN+rVV10", "starting_structure": "a measured one from the Crystallography Open Database"}, "values": {"conductivity_W_per_m_K": null}, "ground_state": {"method": "r²SCAN+rVV10", "program": "our DFT code", "energy_above_hull_meV_per_atom": 0, "magnetic_order_without_4f_moments": "none"}, "notes_on_the_results": {"notes": ["The conductivity isn't settled, since at 600 K the calculated widths of its phonons are on average 10.1% of their frequencies, and we trust this perturbation theory only up to 8%. Without four-phonon scattering, whose calculated rates are unsure once they are so high, the mean width would be 4.7%. The fitted force constants give no imaginary phonon.", "The solution itself came to 0.89 W/(m K), as a mean over directions. That and the figures below may be far off, and count as no values. In our tests, crystals that were too anharmonic mostly came out at 0.4 to 0.9 times their measured conductivities, but CuI at 4 times. The force constants were fitted to the forces in 108 randomly displaced supercells, with Born charges found by perturbation theory in our DFT code with r²SCAN.", "By direction, the solution came to 1.04 W/(m K) in the plane of a and b, and 0.60 along c.", "The heat capacity is 1.62 MJ/(m³ K). In displacements as large as classical thermal motion's, the cubic forces are 28% of the harmonic ones. The strongest bonds set that figure, which says little of a loosely held atom. Over all the modes, most of which carry little heat, the phonons' widths are on average 10.1% of their frequencies, and would be 4.7% without four-phonon scattering. Four-phonon collisions make 33% of the scattering of those that carry the heat.", "Half of the heat is carried by phonons below 73 cm⁻¹, and nine tenths below 135, in a spectrum that reaches 294 and whose widest gap runs from 140 to 181. Half is carried by free paths of over 4.3 nm, in modes that hold 3.5% of the heat capacity. Half is carried by phonons that are faster than 1.8 km/s, and half by those that live longer than 2.4 ps. These medians follow whichever modes still carry the heat, so more scattering can raise them.", "By frequency, in steps of 25 cm⁻¹ from zero, the shares of the heat are 24, 12, 15, 21, 15, 3, 0, 1 and 4%, with 4% above 225. By branch, counted from the lowest at each wavevector, the first 6 carry 13, 11, 13, 10, 21 and 23%, and the other 6 together 10%.", "These are the 8 modes with the largest shares of the heat on this mesh of 3,969 wavevectors, each with its number of equivalent wavevectors, its frequency, speed and lifetime, and their joint share: branch 3 at q = (0, 0, 1/3), ×2, 18 cm⁻¹, 3.6 km/s, 40 ps, 2.9%; branch 1 at q = (0, 1/21, 1/3), ×6, 14 cm⁻¹, 2.0 km/s, 46 ps, 2.5%; branch 2 at q = (1/21, 0, 0), ×6, 10 cm⁻¹, 2.2 km/s, 30 ps, 2.1%; branch 3 at q = (1/21, 0, 0), ×6, 17 cm⁻¹, 3.6 km/s, 12 ps, 2.0%; branch 2 at q = (1/21, 0, 1/3), ×6, 14 cm⁻¹, 2.1 km/s, 31 ps, 1.7%; branch 3 at q = (0, 1/21, 1/3), ×6, 23 cm⁻¹, 3.2 km/s, 12 ps, 1.6%; branch 1 at q = (1/21, 1/21, 2/3), ×12, 22 cm⁻¹, 1.5 km/s, 21 ps, 0.9%; branch 2 at q = (1/21, 1/21, 1/3), ×12, 19 cm⁻¹, 2.0 km/s, 11 ps, 0.9%. The modes nearest Γ also stand for the longer waves that the mesh misses, so their shares, and those of the lowest frequencies, depend on the mesh. The four-phonon rates are sampled at random, so the lifetime and share of a mode that is scattered mostly that way can be far off.", "It would be 59% higher without four-phonon scattering, the same with one isotope of each element, and the same by relaxation times. Tunnelling between modes gives 15% of it, or 0.13 W/(m K), which is left out of the shares of the heat above. Our own correction for the longest sound waves, which phono3py's mesh samples poorly, gives 6% of the conductivity. In grains of 100 nm, whose walls scatter every phonon, it is 0.80 W/(m K), or 90% as much. Of the heat in those grains, tunnelling aside, half is carried below 83 cm⁻¹ and nine tenths below 197, and the lowest three branches carry 31%. With the bulk crystal's tunnelling, the conductivity within such a grain is 0.96 W/(m K) along a, 0.96 along b and 0.49 along c. Tunnelling isn't calculated again for the mean values without four-phonon scattering, with one isotope of each element and in grains, but is held at 0.13 W/(m K).", "By the fitted force constants, the lowest optical mode at Γ is 44 cm⁻¹, moving the atoms mostly perpendicular to c, with 53% of its kinetic energy on Tl and 38% on Er; and the lowest mode of the waves that double the cell, at q = (0, 0, 3/2), is 32 cm⁻¹, moving the atoms mostly perpendicular to c, with 100% of its kinetic energy on Tl. Under 40 cm⁻¹ the fit can be off by tens of cm⁻¹, and can hide a weak instability.", "At 600 K its phonons are strongly damped. Heat then also shifts their frequencies, which is left out, and can change the value by a third or more. The 4f levels of Er, which scatter phonons and hold heat in a real crystal, are left out.", "A separate calculation of its harmonic spectrum, by frozen waves, found no imaginary mode at its own wavevectors.", "The remaining notes are on the crystal's structure and ground state.", "The ground state's band edges weren't searched for again with spin–orbit coupling, so its gap with that may be too wide."]}, "run_times": {"this_property": ["Drawing of randomly displaced supercells: 1 s on 4 vCPUs (AMD EPYC).", "Our DFT code, r²SCAN+rVV10 single point, 60 runs: from 7 s (28 atoms, 10 k-points) to 22 s (32 atoms, 24 k-points) on 16 vCPUs (AMD EPYC), summing to 12 min.", "Our DFT code, r²SCAN+rVV10 single point, 52 runs: from 9 s (16 atoms, 2×2×2 k-mesh) to 22 s (24 atoms, 12 k-points) on 4 vCPUs (AMD EPYC), summing to 14 min.", "Our DFT code, r²SCAN DFPT permittivity and Born charges with their ground state (4 atoms, 196 k-points, 256-point k-mesh for the field's response in a reduced basis, 2,160-point k-mesh for the sum of the electric susceptibility): 2.7 min on 4 vCPUs (AMD EPYC).", "phono3py and FourPhonon, phonon Boltzmann transport with three-phonon scattering and randomly sampled four-phonon processes, after a fit of force constants to given forces (4 atoms, 3,969 three-phonon q-points): 3.3 min on 16 vCPUs (Intel Xeon).", "Together these used 5.2 vCPU-hours."]}}